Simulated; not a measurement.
{"formula": "TaCrGaC", "space_group": "P-3m1", "property": "Bader charges", "method": {"name": "r²SCAN, with Bader's analysis of the density", "program": "our DFT code", "known_error": "In our tests on over 100 crystals, our DFT code's and VASP's mean charges of an element differed by 0.01 e in the median, and by about 0.3 e at most, in perchlorates, where our DFT code's match a calculation with all the electrons."}, "notes": ["Sites are numbered by element in the order of the structure's list, and are given only where an element's atoms differ by 0.05 e or more.", "A Bader charge is not an oxidation state: in a salt it's usually smaller, and in an alloy it also counts how the atoms share the space.", "Our own script averages the atoms' charges, and gives any maximum of the density on a bond between two like atoms of a non-metal or metalloid to those atoms.", "Electrons between the atoms, as in an electride, count as an atom's unless the density has a maximum there.", "The values leave out spin–orbit coupling.", "The remaining notes are on the crystal's structure and ground state.", "r²SCAN puts the magnetic metals Cr, Fe and Co too low in energy beside many of their compounds, so one that has been made can seem unstable, most of all where that element is among its competing phases.", "r²SCAN can give a metal moments that are too large, or that the real one lacks, and can choose the wrong order."], "structure": {"cell": {"a": 3.061, "c": 13.09}, "sites": [["Ta", "2d", "1/3", "2/3", 0.0956], ["Cr", "2d", "1/3", "2/3", 0.424], ["Ga", "2d", "1/3", "2/3", 0.7354], ["C", "1a", 0, 0, 0], ["C", "1b", 0, 0, 0.5]], "relaxed_in": "r²SCAN", "starting_structure": "a calculated one from the Open Quantum Materials Database"}, "values": {"mean_charges_e": {"Ta": 1.29, "Cr": 1.08, "Ga": -0.56, "C": -1.81}, "charges_of_unlike_sites_e": {"C1": -2.0, "C2": -1.62}, "mean_basin_volumes_Å3": {"Ta": 13.8, "Cr": 9.9, "Ga": 18.7, "C": 10.7}}, "ground_state": {"method": "r²SCAN", "program": "our DFT code", "energy_above_hull_meV_per_atom": 81, "magnetic_order": "antiferromagnetic"}, "run_times": {"this_property": ["Our DFT code, r²SCAN single point with Bader charges (8 atoms, 972 k-points, spin-polarised): 29 s on 16 vCPUs (AMD EPYC)."]}}